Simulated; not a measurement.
{"formula": "Sr6YCr(BO3)6", "space_group": "R-3", "property": "vacancy", "of": {"defect": "Sr vacancy", "charge": 0}, "method": {"name": "r²SCAN+U (U = 1 eV on Cr) supercell, relaxed in a fixed cell", "program": "dft", "known_error": ""}, "notes": ["It is in a ferromagnetic supercell of 128 atoms that repeats every 12.2 Å.", "In the compound the chemical potential of Sr is at most its element's, and wherever it is lower, the vacancy costs less by as much.", "Only the neutral defect was calculated, though in a crystal with a gap a charged one may cost less.", "The remaining notes are on the crystal's structure and ground state.", "In our tests on oxides, the gap in r²SCAN with a U missed measured ones by 0.5 eV on average, and was about as often too wide as too narrow.", "r²SCAN+U can choose the wrong magnetic order, or give one to a crystal that really has none."], "caution": "The crystal's structure or ground state is in some doubt; see the notes after the results.", "structure": {"cell": {"a": 12.194, "c": 9.141}, "sites": [["Sr", "18f", 0.0426, 0.4716, 0.3049], ["Y", "3a", 0, 0, 0], ["Cr", "3b", 0, 0, 0.5], ["B", "18f", 0.057, 0.1923, 0.2414], ["O", "18f", 0.0071, 0.2632, 0.1908], ["O", "18f", 0.0326, 0.8715, 0.1509], ["O", "18f", 0.0432, 0.157, 0.3874]], "relaxed_in": "r²SCAN+U (U = 1 eV on Cr)", "starting_structure": "a calculated one from the Materials Cloud three-dimensional crystals database, as copied in the data set Massive Atomic Diversity"}, "values": {"formation_energy_with_its_atom_put_in_its_element_eV": 9.35, "element_as": "fcc Sr (space group Fm-3m, ferromagnetic in r²SCAN, unlike the real metal; the moments lower that metal by about 8 meV per Sr atom)", "change_of_net_moment_muB": -2.0}, "ground_state": {"method": "r²SCAN+U", "program": "dft", "energy_above_hull_meV_per_atom": 0, "magnetic_order": "ferromagnetic", "kind_of_order_is_decided_in_this_method": false}, "notes_on_the_results": {"notes": ["Relaxing moves the nearest atoms: 9 O by 0.02 to 0.31 Å outwards; 2 B by 0.01 Å outwards.", "The crystal's gap in r²SCAN+U is 3.83 eV, and the vacancy leaves 2.0 empty states in it, about 0.5 eV above the valence band, and 2.0 empty states in it, about 2.2 eV above the valence band, and 7.0 empty states in it, about 3.2 eV above the valence band (from 3.0 to 3.4 eV in this cell). Further empty levels lie down to about 0.3 eV under the conduction band.", "If Sr's charge in the crystal is +2, as was assumed, its vacancy leaves two holes. A U can hold them on single atoms, so relaxations were started with them on chosen atoms, and with none chosen. In the lowest, they go mainly to 1 Cr at 3.4 Å and 1 Cr at 5.8 Å from the empty site. The moment within those atoms' spheres is 1.7 to 1.8 μB, against 2.5 in the crystal. Of the three starts, two ended in that state. The start on 1 Cr at 3.4 Å and 1 Cr at 5.8 Å ended with them partly on 1 Cr at 3.4 Å and 1 Cr at 5.8 Å, 0.04 eV higher. No start put a lone hole on a single anion. Other placements may be lower.", "A learned potential (PET-OMat) gave DFT its first guess, and found no other low minimum by pushing the atoms around this vacancy. Two further starting structures for DFT had a new bond between two of the vacancy's anions. Those gave no clearly lower form. Also relaxed: the same site from a starting structure with bonded anions, 0.04 eV higher (its largest move is O's 0.37 Å).", "The remaining notes are on the crystal's structure and ground state.", "The magnetic order is undecided, since the lowest states are too close to rank with confidence. The spins lie 7.7 Å or more apart and hardly couple, so they would be paramagnetic at all but the lowest temperatures."]}, "run_times": {"this_property": ["The learned potential PET-OMat, relaxations of a supercell with a vacancy (127 atoms, 1 defect position): 3.0 min on 16 vCPUs (AMD EPYC).", "r²SCAN+U relaxation in a fixed cell, 10 runs (4 k-points, spin-polarised): from 1.8 min (128 atoms, 5 steps) to 11 min (127 atoms, 10 steps) on 16 vCPUs, summing to 62 min.", "r²SCAN+U single point (32 atoms, 16 k-points, spin-polarised): 28 s on 4 vCPUs (Intel Xeon).", "r²SCAN+U single point, 3 runs (spin-polarised): from 15 s (32 atoms, 4×4×4 k-mesh) to 4.7 min (127 atoms, 16 k-points) on 16 vCPUs (Intel Xeon), summing to 9.6 min.", "Together these used 20 vCPU-hours.", "Its runs, timed or not, include those on the perfect crystal, but not any shared ones behind its element's energy."]}}